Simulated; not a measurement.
{"formula": "K3HF2", "space_group": "Immm", "property": "refractive index and optical absorption", "method": {"name": "r²SCAN by independent particles, moved to HSE06's gap, without excitons, local fields, phonons or spin–orbit coupling", "program": "dft", "known_error": "In our tests on 54 crystals with direct gaps over 1.2 eV, it missed the refractive index measured below the gap by 3% on average, while Abbe numbers were about a quarter too high, and absorption near the edge was often only half the measured."}, "notes": ["The onsets rest on HSE06's gap, which is too narrow in such halides, and leave out excitons, which lower a real edge and so take back part of that error. In our tests on five, that gap lay from 1.5 eV under the measured edge of absorption to 0.3 above it.", "Coordinates of k are in the reciprocal axes of the conventional cell.", "The remaining notes are on the crystal's structure and ground state.", "The gap in r²SCAN is typically 20 to 30% too narrow, by our tests."], "structure": {"cell": {"a": 3.824, "b": 5.396, "c": 11.481}, "sites": [["K", "2a", 0, 0, 0], ["K", "4i", 0, 0, 0.326], ["H", "2d", 0.5, 0, 0.5], ["F", "4j", 0.5, 0, 0.1663]], "relaxed_in": "r²SCAN", "starting_structure": "a calculated one from the Alexandria database"}, "values": {"refractive_index_at_long_wavelengths": 1.46, "electronic_permittivity": 2.14, "refractive_index_at_589_nm": 1.48, "birefringence_at_long_wavelengths": 0.001, "birefringence_at_589_nm": 0.001, "abbe_number": 40, "onset_of_direct_absorption_at_1_per_μm_eV": 5.95, "onset_above_band_gap_eV": 0.58, "onset_of_direct_absorption_at_10_per_μm_eV": 6.1, "direct_absorption_at_589_nm_per_μm": 0, "efficiency_of_an_ideal_solar_cell_0.5_μm_thick_by_direct_absorption_percent": 0.0}, "ground_state": {"method": "r²SCAN", "program": "dft", "energy_above_hull_meV_per_atom": 4, "magnetic_order": "none"}, "notes_on_the_results": {"notes": ["Every transition is moved up by 0.76 eV, which makes the least direct gap 5.95 eV, as in HSE06. The band gap in HSE06 is 5.37 eV, and without phonons nothing is absorbed between the two.", "The transition across r²SCAN's least direct gap, at the zone-boundary point k = (0.5, 0.5, 0), is allowed: its Kane energy 2|p|²/m is 1.55 eV, as a mean over polarisations (4.5 along a, 0.13 along b and 0.00 along c).", "Some polarisation reaches 1 per μm at 5.95 eV, and at 6.10 eV all of them do, a spread of 0.14 eV. By axis, it is first reached at 5.95 eV along a, 6.08 eV along b and 6.10 eV along c.", "Up to 13 eV, the mean ε₂, smoothed by 0.1 eV, has peaks of 2.7 at 6.7 eV, 0.98 at 9.0 eV, 1.3 at 10.1 eV and 1.4 at 11.2 eV."]}, "run_times": {"this_property": ["HSE06 single point with band energies (6 atoms, 48 k-points, bands at 3 k-points): 6 s on 16 vCPUs (AMD EPYC).", "r²SCAN single point with independent-particle optics (6 atoms, 144 k-points, 45 bands, k·p interpolation between the k-points): 29 s on 4 vCPUs (Intel Xeon).", "r²SCAN single point with independent-particle optics (6 atoms, 144 k-points, 1 k-point for the optics, 15 empty bands): 7 s on 4 vCPUs (Intel Xeon).", "Together these used 4.0 vCPU-minutes."]}}